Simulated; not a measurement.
{"formula": "Ca2HfZrAs4", "space_group": "P2/m", "property": "optical response and colour of a metal", "method": {"name": "r²SCAN", "program": "dft", "known_error": "In our tests on 21 metals, its reflectance near 633 nm missed the measured one by 4 percentage points in the median, but by 19 to 28 in copper, TiN and AuAl₂, and in an earlier test by 38 in VN."}, "notes": ["The spectrum is that of independent particles, without local fields or spin–orbit coupling. The free electrons' damping isn't calculated, but taken as 0.1 eV. The transitions between bands are smeared by 0.1 eV, and their lifetimes, which would smooth peaks and dips, are left out.", "A reflectance is a flat surface's at normal incidence, and the colour is that of its mirror reflection in daylight. They and ε are means over polarisations. The film is free-standing and has that mean ε, and the sunlight is AM1.5G. The sphere is far smaller than the wavelength, and a value for a range is a mean over photon energy. The dip is the lowest clear local minimum from 390 to 750 nm, and its place is only rough.", "The lowest plasmon is taken as the first energy at which ε₁ rises through zero with an ε₂ under 2, or under 5 if that zero is sharp. The strongest peak of energy loss can lie far higher. Over 8 eV ε₁ often grazes zero, so the plasmon can be many eV wide, and another zero could have counted. Its energy hasn't been tested against measurement."], "values": {"unscreened_plasma_energy_of_free_electrons_eV": 1.95, "least_unscreened_plasma_energy_over_polarisations_eV": 1.7, "polarisation_of_plasmon_and_onset": "in the direction in which the crystal conducts best", "lowest_plasmon_eV": 16.72, "interband_onset_eV": null, "reflectance_percent": {"450 nm": 27, "550 nm": 43, "633 nm": 47, "650 nm": 47}, "permittivity_at_633_nm": {"ε1": 2.7, "ε2": 16}, "dip_in_reflectance": {"wavelength_nm": 440, "reflectance_percent": 27}, "interband_ε2": {"0.5 eV": 2.1, "0.75 eV": 0.61, "1 eV": 4.7, "1.25 eV": 21, "1.5 eV": 21, "2 eV": 16, "3 eV": 6.3, "5 eV": 11}, "colour_CIELAB": {"L*": 71, "a*": 2, "b*": 18, "C*": 18}, "sunlight_absorbed_by_an_opaque_piece_percent": 58, "daylight_through_a_10_nm_film_percent": 42, "width_of_hyperbolic_range_eV": 0.0, "absorption_of_a_small_sphere_in_water_um2_per_um3": {"400 to 700 nm": 16, "700 to 1350 nm": 3.8}, "mean_interband_ε2_from_800_to_2500_nm": 9.8}, "structure": {"cell": {"a": 6.848, "b": 3.953, "c": 7.15, "beta": 108.61}, "sites": [["Ca", "1a", 0, 0, 0], ["Ca", "1e", 0.5, 0.5, 0], ["Hf", "1f", 0, 0.5, 0.5], ["Zr", "1g", 0.5, 0, 0.5], ["As", "2m", 0.2395, 0, 0.7245], ["As", "2n", 0.2562, 0.5, 0.2744]], "relaxed_in": "r²SCAN", "starting_structure": "a calculated one from the Alexandria database"}, "ground_state": {"method": "r²SCAN", "program": "dft", "energy_above_hull_meV_per_atom": 1, "magnetic_order": "none"}, "notes_on_the_results": {"notes": ["The free electrons' plasma energy is 1.95 eV (2.1 at 4° from a, 2.0 along b and 1.7 nearly perpendicular to the ab plane). The plasmon is given for light polarised in the direction in which the crystal conducts best. That polarisation's ε₁ first rises through zero at 0.53 eV, but with an ε₂ of 5.1 that is too damped to count as a plasmon. The lowest zero that is sharp, or has little loss, is the plasmon at 16.72 eV.", "Up to 8 eV, the mean ε₂ of the transitions between bands has local peaks of 21 at 1.4 eV and 11 at 5.0 eV. For light polarised in the direction in which the crystal conducts best, the ε₂ of the transitions between bands is already over 1 at 0.3 eV, the lowest energy that is looked at, so no onset is given. But it falls under 1 higher up. Counting only energies below 5 eV, it stays there longest from 0.67 eV, and that stretch ends at 0.86 eV. A clear window, in which it stays under 1 just above the plasmon, is looked for only where the plasmon lies under 5 eV.", "At 633 nm, by axis, ε is 0.36 + 20i along a, 0.66 + 20i along b and 7.1 + 8.7i perpendicular to the ab plane. Depending on the polarisation, the reflectance runs from 34 to 54%, a contrast of 20 points.", "Between 0.5 and 5 eV, a small sphere of it in water absorbs with its most prominent peak at 2.38 eV, where its cross-section for each volume is 24 μm² per μm³ and ε is −0.83 + 7.1i for the polarisation that absorbs most. By 5 eV that cross-section has risen further, to 39. The sphere's plasmon needs ε₁ near −3.5 and a small ε₂.", "From 1.97 eV to 2.42 eV, ε₁ is negative for one polarisation and positive for another, and that is the widest of several such stretches. But to count as hyperbolic it has to be larger in size than ε₂ in both, and no such range is 0.05 eV wide. Within that stretch it comes nearest at 2.20 eV, where ε is −4.1 + 11i along a and 6.8 + 7.4i perpendicular to the ab plane."]}, "run_times": {"this_property": ["r²SCAN single point with independent-particle optics (8 atoms, 336 k-points, 168-point k-mesh for the optics, 133 bands, k·p interpolation between the k-points): 1.9 min on 4 vCPUs (AMD EPYC)."]}}